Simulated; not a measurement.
{"material": "CoAl(110) on ZrO₂(110) (polar orthorhombic hafnia structure)", "family": "metal films on oxides and halides", "design": {"metal": "CoAl(110)", "substrate": "o-ZrO2(110)"}, "interface": "CoAl(110) on ZrO₂(110) (polar orthorhombic hafnia structure)", "metal_structure": "caesium chloride", "model": "A clean film on a clean face, at 0 K. It is strained to a common cell with at least six of its atoms to a layer, and never to a smaller one or a multiple of that, even where the two lattices match, so it usually meets the face at many different sites. The work of adhesion is the work to part them, or twice the metal's surface energy if that is less. The contact angle follows from it by the Young–Dupré equation.", "method": "r²SCAN+rVV10 with PAW at 450 eV, in the DFT code. The learned potential PET-MAD searched for the face's reconstruction and the film's placing, and DFT relaxed the lowest that it found, with the ceramic's lower half held and the film's outer layers rigid. There is no dipole correction. Each material's crystal and surface energy, and an insulator's band edges, were calculated once beforehand, and aren't among this design's timed runs.", "check_against_measurements": {"summary": "The work of adhesion was compared with published wetting, mostly read at second hand (Harding 1970, Ogino 1973, Li 1992, Gladkikh 2015, and others). Nearly all is of liquid drops, whose works were divided by 0.78, the median ratio of the liquids' measured tensions to the calculated surface energies. On 46 pairs, changes were 0.73 J/m² off, against 0.84 for predicting none, but changes of substrate alone were no better than predicting none, and Fe, Co and Ni on silica came out about 1 J/m² too low. So the least change is supported only for a change of metal. A single contact angle, fitted to all pairs, does better, at 0.60. Pairs that reacted in the laboratory were left out, though some are allowed here, such as Ti on MgO. The angle was not scored, and the height and the barrier are unchecked. Three pairs that were found later, on Y₂O₃ and BaTiO₃, were missed by 0.4 to 0.6 J/m², and leave those figures nearly as they are. Only 16 of the listed crystals were compared, so the rest are unchecked, as are films of Sb, Bi and compounds.", "properties": {"work of adhesion": {"bar": "missed, with an error in a change of 0.73 J/m² where at most 0.45 was allowed, and 73% of signs right where 80% were needed", "least_change_taken_as_resolved": "0.8 J/m²"}}, "failed": {"a work of adhesion's change between two substrates": "an error in a change of 0.68 J/m², against a bar of 0.45 and 0.60 for predicting no change"}}, "known_limit": "The work to part is the strained film's, while the metal's surface energy is the unstrained one. The contact angle, the cap on the work of adhesion and any interface energy therefore mix the two, and may be biased where the strain changes the film's area by over 5%, as it does in this cell. The size of that bias wasn't calculated.", "warnings": ["The film is perfectly ordered, and none of its elements is let gather at a face. Its contact angle is only formal."], "work_of_adhesion_J_per_m2": 1.89, "work_to_part_J_per_m2": 1.89, "work_to_part_before_sides_relax_J_per_m2": 2.8, "work_to_part_by_PET_MAD_J_per_m2": 1.59, "given_back_as_sides_relax_J_per_m2": {"film": 0.29, "ceramic": 0.63}, "contact_angle_degrees": 107, "metal_surface_energy_J_per_m2": 2.67, "ceramic_surface_energy_mean_of_both_faces_J_per_m2": 1.87, "first_layer_above_highest_ceramic_atom_angstrom": 1.75, "first_layer_to_nearest_ceramic_atom": {"Al–O": {"least_angstrom": 1.85, "mean_angstrom": 2.25, "film_atoms": 3, "film_atoms_near_the_least": 2, "near_means_within_angstrom": 0.35}, "Al–Zr": {"least_angstrom": 2.88, "mean_angstrom": 3.01, "film_atoms": 3, "film_atoms_near_the_least": 2, "near_means_within_angstrom": 0.35}, "Co–O": {"least_angstrom": 1.93, "mean_angstrom": 2.44, "film_atoms": 3, "film_atoms_near_the_least": 1, "near_means_within_angstrom": 0.35}, "Co–Zr": {"least_angstrom": 2.46, "mean_angstrom": 2.84, "film_atoms": 3, "film_atoms_near_the_least": 1, "near_means_within_angstrom": 0.35}}, "in_the_top_angstrom_of_a_cell_of_the_bare_face": "4 O and 2 Zr", "area_angstrom2": 37.2, "film_principal_strains": [0.0588, 0.0418], "angle_as_laid_between_film_shortest_in_plane_bond_and_face_shortest_repeat_degrees": 0.0, "k_mesh": [5, 4, 1], "electron_barrier_with_HSE06_edges_eV": 1.97, "ceramic_HSE06_gap_on_its_mesh_eV": 5.52, "barrier_range_over_the_middle_atoms_eV": 0.44, "barrier_definition": "The bulk's HSE06 conduction edge, lined up on the electrostatic potential at the slab's middle atoms, less the slab's r²SCAN+rVV10 Fermi level. The range is the span of those atoms' line-ups. That span is between single sites of a thin, relaxed slab, and isn't the mean's error. In 173 test designs the innermost atoms alone moved the mean by at most about 0.25 eV.", "bulk_HSE06_and_r2SCAN_edges_seconds_on_16_CPUs": 137, "crystals": ["ZrO₂ is indexed in Pca21, with a = 5.271 Å, b = 5.061 Å, c = 5.084 Å, as DFT relaxed it. It started from the Materials Project's entry mp-556605, which PET-MAD relaxed first.", "CoAl is indexed in Pm-3m, with a = 2.818 Å, as DFT relaxed it. It started from the Materials Project's entry mp-284, which PET-MAD relaxed first."], "structure_relaxed_by_PET_MAD": {"cell_angstrom": [[0.0, 5.084, 0.0], [-7.308, 0.0, 0.0], [0.0, 0.0, 28.292]], "elements": ["O", "O", "O", "Zr", "Zr", "O", "O", "Zr", "Zr", "O", "O", "O", "O", "O", "O", "Zr", "Zr", "O", "O", "Zr", "Zr", "O", "O", "O", "O", "O", "O", "Zr", "Zr", "O", "O", "Zr", "Zr", "O", "O", "O", "Al", "Al", "Al", "Co", "Co", "Co", "Al", "Al", "Al", "Co", "Co", "Co", "Al", "Al", "Al", "Co", "Co", "Co", "Al", "Al", "Al", "Co", "Co", "Co"], "positions_angstrom": [[-2.486, 1.207, 5.5], [-6.895, 3.432, 5.522], [-2.376, 3.839, 5.686], [-4.077, 0.016, 5.941], [-0.707, 5.009, 5.969], [-5.995, 0.846, 6.035], [-4.48, 3.279, 6.818], [-2.503, 2.534, 7.251], [-6.332, 2.565, 7.267], [-0.806, 1.271, 7.598], [-3.681, 0.742, 7.717], [-0.748, 3.832, 7.718], [-5.965, 1.264, 9.092], [-3.103, 3.255, 9.13], [-5.863, 3.813, 9.201], [-0.378, 0.022, 9.422], [-4.197, 5.067, 9.591], [-2.206, 0.711, 10.001], [-0.701, 3.26, 10.464], [-6.023, 2.536, 10.865], [-2.502, 2.54, 11.059], [-4.357, 1.26, 11.272], [-7.14, 0.752, 11.343], [-4.226, 3.805, 11.374], [-2.228, 1.272, 12.857], [-6.587, 3.31, 12.7], [-2.061, 3.807, 12.879], [-3.875, -0.031, 13.079], [-0.416, 5.081, 13.162], [-5.689, 0.676, 13.677], [-4.187, 3.211, 14.176], [-2.235, 2.529, 14.706], [-6.084, 2.543, 14.52], [-0.512, 1.285, 14.85], [-3.224, 0.516, 15.165], [-0.436, 3.8, 14.935], [-2.59, 4.991, 16.789], [-7.447, 6.426, 16.796], [-4.872, 3.309, 17.016], [-4.93, 5.964, 16.904], [-2.486, 7.603, 17.157], [-7.342, 3.871, 16.839], [-3.77, 6.628, 18.892], [-1.22, 3.299, 18.895], [-6.165, 4.954, 18.796], [-3.708, 4.145, 18.89], [-1.309, 5.797, 18.82], [-6.189, 7.482, 18.855], [-2.507, 4.958, 20.799], [-7.379, 6.652, 20.799], [-4.943, 3.263, 20.799], [-4.943, 5.805, 20.799], [-2.507, 7.5, 20.799], [-7.379, 4.11, 20.799], [-3.725, 6.652, 22.792], [-1.289, 3.263, 22.792], [-6.161, 4.958, 22.792], [-3.725, 4.11, 22.792], [-1.289, 5.805, 22.792], [-6.161, 7.5, 22.792]]}, "structure_relaxed_by_DFT": {"cell_angstrom": [[0.0, 5.084, 0.0], [-7.308, 0.0, 0.0], [0.0, 0.0, 28.292]], "elements": ["O", "O", "O", "Zr", "Zr", "O", "O", "Zr", "Zr", "O", "O", "O", "O", "O", "O", "Zr", "Zr", "O", "O", "Zr", "Zr", "O", "O", "O", "O", "O", "O", "Zr", "Zr", "O", "O", "Zr", "Zr", "O", "O", "O", "Al", "Al", "Al", "Co", "Co", "Co", "Al", "Al", "Al", "Co", "Co", "Co", "Al", "Al", "Al", "Co", "Co", "Co", "Al", "Al", "Al", "Co", "Co", "Co"], "positions_angstrom": [[-2.486, 1.207, 5.5], [-6.895, 3.432, 5.522], [-2.376, 3.839, 5.686], [-4.077, 0.016, 5.941], [-0.707, 5.009, 5.969], [-5.995, 0.846, 6.035], [-4.48, 3.279, 6.818], [-2.503, 2.534, 7.251], [-6.332, 2.565, 7.267], [-0.806, 1.271, 7.598], [-3.681, 0.742, 7.717], [-0.748, 3.832, 7.718], [-5.965, 1.264, 9.092], [-3.103, 3.255, 9.13], [-5.863, 3.813, 9.201], [-0.378, 0.022, 9.422], [-4.197, 5.067, 9.591], [-2.206, 0.711, 10.001], [-0.701, 3.251, 10.436], [-6.027, 2.534, 10.867], [-2.501, 2.544, 11.071], [-4.357, 1.267, 11.261], [-7.136, 0.747, 11.329], [-4.227, 3.811, 11.367], [-2.218, 1.269, 12.837], [-6.593, 3.31, 12.684], [-2.051, 3.808, 12.852], [-3.872, -0.028, 13.081], [-0.417, 5.086, 13.165], [-5.687, 0.676, 13.666], [-4.182, 3.214, 14.144], [-2.231, 2.536, 14.697], [-6.076, 2.554, 14.502], [-0.5, 1.296, 14.854], [-3.202, 0.518, 15.144], [-0.434, 3.818, 14.914], [-2.597, 4.985, 16.776], [-7.455, 6.443, 16.773], [-4.898, 3.304, 17.016], [-4.948, 5.953, 16.866], [-2.515, 7.604, 17.139], [-7.332, 3.874, 16.801], [-3.789, 6.618, 18.86], [-1.221, 3.3, 18.851], [-6.184, 4.949, 18.764], [-3.718, 4.147, 18.852], [-1.327, 5.796, 18.77], [-6.199, 7.466, 18.818], [-2.52, 4.954, 20.75], [-7.392, 6.649, 20.75], [-4.956, 3.26, 20.75], [-4.956, 5.802, 20.75], [-2.52, 7.497, 20.75], [-7.392, 4.107, 20.75], [-3.738, 6.649, 22.743], [-1.302, 3.26, 22.743], [-6.174, 4.955, 22.743], [-3.738, 4.107, 22.743], [-1.302, 5.802, 22.743], [-6.174, 7.497, 22.743]]}, "run_times": ["search of a film's placings with PET-MAD (60 atoms): 35 s on 16 vCPUs (Intel Xeon).", "r²SCAN+rVV10 relaxation of a slab, 5 runs (24 to 60 atoms): 46 to 177 s each on 16 vCPUs (AMD EPYC).", "r²SCAN+rVV10 levels of a slab (60 atoms): 42 s on 16 vCPUs (AMD EPYC)."]}